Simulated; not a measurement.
{"fragment": "BCl", "formula": "BCl", "face": "Rh(100)", "about": "Part of a network of reactions for the thermal atomic layer deposition of Rh on itself. The slab was cut from the crystal at rev-vdW-DF2's lattice (a = 3.811 Å), and is 7.6 Å thick, with its lowest 60% of atoms held. In rev-vdW-DF2 its surface energy is 14% above that of the lowest face that was tried, (111). In rev-vdW-DF2's tests of this slab with Cl, CO and an adatom, a finer k-mesh than the energies' moved an energy of adsorption by up to 0.01 eV (0.6%), a wider cell (where the site was the same) by 0.007 eV (0.4%), and more held layers by 0.02 eV (1.1%), where the percentages are of those energies' mean size.", "method": "Plane-wave PAW DFT. rev-vdW-DF2 made the structures and vibrations, from starts that learned potentials proposed, and r²SCAN+rVV10, optB88-vdW and RPBE are single points on those structures. optB88-vdW is close kin to rev-vdW-DF2, so their agreement shows little, and RPBE has no dispersion, so it binds large fragments too weakly. A star marks what is adsorbed. Each fragment is alone in its cell on a clean face, where a film that grows is crowded and rough. Energies are electronic, with no zero-point energy unless they say so. The slab is Rh80, with its lowest 48 atoms held, in a cell of 1.16 nm² by 22.5 Å, with a dipole correction. Its k-mesh is 2×2 shifted for structures and 3×3 for energies, which are extrapolated from a Gaussian smearing of 0.2 eV. Each energy had a search for lower electronic states. rev-vdW-DF2's also tested for a magnet, and the other methods have spin only where it found one. Free molecules and solids were relaxed in rev-vdW-DF2 too, in cells and meshes of their own, and each method has one cutoff for them and the slab. Atoms count as bonded within 1.22 times the sum of their covalent radii plus 0.1 Å, and hollows of different stacking aren't told apart. Wavenumbers are with the slab held still, so by the reduced mass the stretch of a bond to one of its atoms is too low, by up to about half where that atom is much the lighter.", "search": "The learned potential PET-MAD relaxed 40 starts, which were made by docking it at random sites. It then tried 16 changes to the lowest. Another learned potential relaxed 48 more starts. DFT relaxed 3 of the proposed structures.", "known_errors": ["Against 9 binding energies of H, O and small molecules on Ru, Rh and Ir, derived from measurements, the mean absolute error was 0.33 eV (29% of the mean size) in rev-vdW-DF2, 0.49 (43%) in r²SCAN+rVV10, 0.33 (29%) in optB88-vdW and 0.29 (25%) in RPBE. In rev-vdW-DF2, all of them were too strong. RPBE's error is mostly that of NH₃ and two alkanes, which it binds too weakly or not at all. In rev-vdW-DF2, 7 differences between them of over 0.2 eV (0.61 on average) were 25% off, and 100% had the right sign. So rev-vdW-DF2 missed our pass mark (0.2 eV and 25%, with differences under 50% off and 85% right in sign). Trends between faces are barely tested. No measured case had a halogen, a precursor or a large ligand, or was on Mo or a compound.", "A random 75 early fragments were searched again, about three times as hard and from another seed. In rev-vdW-DF2 that found a state over 0.1 eV lower (3% of a mean formation energy) in 6 of them, by at most 0.8 eV. The larger ones among them had had about 50 to 65 starts on PET-MAD, where later ones have 112."], "first_starts_that_became_something_else_on_PET-MAD": {"B* + Cl*": 2}, "formation_energy_eV": {"reaction": "BH3(g) + HCl(g) → BCl* + 2 H2(g)", "rev-vdW-DF2": -3.16, "r²SCAN+rVV10": -3.35, "optB88-vdW": -3.02, "RPBE": -2.6, "range": "0.75 eV, 25% of their mean size (0.33 eV without RPBE)", "signs": "agree"}, "in_rev-vdW-DF2": {"bonded": "B to 4 Rh", "bonds_to_the_slab_Å": {"B1–Rh(s)": [2.18, 2.18, 2.18, 2.18]}, "own_bonds_Å": {"B1–Cl2": 1.78}, "bader_charge_e": 0.01, "bader_charges_e": {"B1": 0.66, "Cl2": -0.64}, "work_function_eV": {"clean": 5.37, "with_it": 5.53}, "d_band_centre_of_the_bonded_atoms_when_clean_eV": -1.69, "largest_move_of_a_slab_atom_Å": 0.05, "wavenumbers_cm-1": "63 64 204 360 360 757", "structure_Å": "B1 0.00 0.00 1.12; Cl2 0.00 0.00 2.89; Rh(s) 1.34 -1.34 0.05; Rh(s) 1.34 1.34 0.05; Rh(s) -1.34 -1.34 0.05; Rh(s) -1.34 1.34 0.05"}, "run_times": ["a search for a fragment's poses with the learned potential PET-MAD (82 atoms): 178 s on 16 vCPUs (AMD EPYC).", "relaxations with a learned potential, and not DFT (82 atoms): 4 s on one shared H100.", "rev-vdW-DF2 relaxation of a slab, 4 runs (80 to 82 atoms): 67 to 299 s each on 16 vCPUs (AMD EPYC, Intel Xeon).", "rev-vdW-DF2 single point on a slab, with a search for lower electronic states, 3 runs (80 to 82 atoms): 26 to 531 s each on 16 vCPUs (AMD EPYC).", "r²SCAN+rVV10 single point on a slab, with a search for lower electronic states, 2 runs (80 to 82 atoms): 257 to 309 s each on 16 vCPUs (AMD EPYC, Intel Xeon).", "optB88-vdW single point on a slab, with a search for lower electronic states, 2 runs (80 to 82 atoms): 93 to 98 s each on 16 vCPUs (AMD EPYC, Intel Xeon).", "RPBE single point on a slab, with a search for lower electronic states, 2 runs (80 to 82 atoms): 41 to 52 s each on 16 vCPUs (Intel Xeon).", "rev-vdW-DF2 force constants of an adsorbate by finite differences in the DFT code (82 atoms): 733 s on 16 vCPUs (Intel Xeon)."]}